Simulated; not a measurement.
{"formula": "Bi8Se9", "space_group": "R-3m", "property": "core-level shift in X-ray photoemission", "of": {"line": "Bi 4f", "reference": "bismuth, in space group 166"}, "method": {"name": "r²SCAN without spin–orbit coupling, with a core electron lifted to the Fermi level on one atom in a supercell of 272 atoms, and the valence electrons relaxed (ΔSCF). Our own script subtracts the reference crystal's result", "program": "VASP 6.6.1", "known_error": "In our tests on 43 lines of metals it missed the measured shifts by 0.3 eV on average, and Pd's and Pt's in intermetallics were about 0.6 too high."}, "notes": ["The sites of Bi are numbered as the structure lists them, and a value without a site is the mean over its atoms.", "A positive shift is a higher binding energy than the reference's. The initial-state part is from the level's depth in the ground state, and the screening part is positive where the hole is screened less well than in the reference. Satellites, vibrations and surfaces are left out.", "The level's depth is from the crystal's own cell, and the screening part from two runs of the supercell with the same settings, with the hole and without. There the hole's atom is a species of its own, and the others may have softer PAW files.", "The reference was calculated at its measured structure."], "caution": "Some of these results are doubtful; see the notes after them.", "structure": {"cell": {"a": 4.19, "c": 99.802}, "sites": [["Bi", "6c", 0, 0, 0.1154], ["Bi", "6c", 0, 0, 0.1755], ["Bi", "6c", 0, 0, 0.3525], ["Bi", "6c", 0, 0, 0.4106], ["Se", "3a", 0, 0, 0], ["Se", "6c", 0, 0, 0.0621], ["Se", "6c", 0, 0, 0.2367], ["Se", "6c", 0, 0, 0.2989], ["Se", "6c", 0, 0, 0.4643]], "relaxed_in": "r²SCAN+rVV10", "starting_structure": "a calculated one from the Materials Project"}, "values": {"binding_energy_from_the_fermi_level_eV": 157.95, "binding_energy_shift_eV": 0.95, "initial_state_part_eV": 0.8, "screening_part_eV": 0.15, "binding_energy_from_the_fermi_level_by_site_eV": {"Bi1": 158.31, "Bi2": 156.66, "Bi3": 158.43, "Bi4": 158.41}, "binding_energy_shift_by_site_eV": {"Bi1": 1.31, "Bi2": -0.34, "Bi3": 1.43, "Bi4": 1.41}, "initial_state_part_by_site_eV": {"Bi1": 1.17, "Bi2": -0.31, "Bi3": 1.13, "Bi4": 1.2}, "screening_part_by_site_eV": {"Bi1": 0.14, "Bi2": -0.04, "Bi3": 0.29, "Bi4": 0.21}, "counted_from": "the Fermi level", "reference_counted_from": "the Fermi level"}, "ground_state": {"method": "r²SCAN+rVV10", "program": "our DFT code", "energy_above_hull_meV_per_atom": 4, "magnetic_order": "none"}, "notes_on_the_results": {"notes": ["In the supercell of the reference, bismuth, the hole raises the Fermi level by 0.3 eV, so these energies may all be too low by up to that much.", "The remaining notes are on the crystal's structure and ground state.", "The ground state's bands, in r²SCAN+rVV10, touch or overlap only slightly, and that functional can close a real gap.", "Spin–orbit coupling takes the ground state's density of states at the Fermi level from 0.04 to 0.09 per eV per atom."]}, "run_times": {"this_property": ["VASP, r²SCAN ground state with its core levels, 2 runs: 60 s (2 atoms, 15×15×15 k-mesh) and 6.8 min (17 atoms, 256 k-points) on 16 vCPUs (AMD EPYC).", "VASP, r²SCAN ΔSCF core-level binding energy from a ground state and a core-hole run, 5 runs: from 3.5 min (32 atoms, 3×3×3 k-mesh) to 2.8 h (272 atoms, 4 k-points) on 16 vCPUs (AMD EPYC), summing to 11 h.", "Together these used 180 vCPU-hours.", "Its runs, timed or not, include those on its reference."]}}